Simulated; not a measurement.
{"formula": "Ca2CuO3", "space_group": "Immm", "property": "the elastic constants, and the bulk, shear and Young's moduli", "method": {"name": "small strains, starting from the crystal as relaxed in LAK", "program": "VASP 6.6.1", "run_in": "LAK", "as_run": ["VASP strained the relaxed crystal, in LAK."], "in_general": "The cell is strained slightly along each independent direction, its atoms are relaxed, and the elastic constants are read from the stresses, in the ground state's own method and magnetic order. The moduli are Hill's means for a dense polycrystal at 0 K. They say how a perfect crystal gives at first, and nothing of when it yields or breaks. Our DFT code, VASP or ABINIT gives the forces and stresses, and our own scripts fit the constants to them. Outside our DFT code they also relax the atoms, and they correct VASP's stress for its cutoff."}, "notes": ["VASP strained the relaxed crystal, in LAK."], "caution": "Some of these results are doubtful; see the notes after them.", "values": {"bulk_modulus_in_GPa": null, "shear_modulus_in_GPa": null, "Young's_modulus_in_GPa": null}, "structure": {"cell": {"a": 3.271, "b": 3.804, "c": 12.281}, "sites": [["Ca", "4i", 0, 0, 0.3496], ["Cu", "2a", 0, 0, 0], ["O", "2d", 0.5, 0, 0.5], ["O", "4i", 0, 0, 0.161]], "relaxed_in": "LAK", "starting_structure": "a measured one from the Crystallography Open Database"}, "notes_on_the_results": {"notes": ["Stiffness: no reliable result. A strained cell lies 0.2 meV per atom lower than it would if its stress were linear in the strain, so the stresses give no reliable elastic constants. That can happen where a strain lets an open shell's orbitals or spins settle into another state, or where the crystal is near an instability.", "A linear fit to the stresses all the same gives, in GPa, C₁₁ = 190, C₁₂ = 36.4, C₁₃ = 47.1, C₂₂ = 281, C₂₃ = 125, C₃₃ = 263, C₄₄ = 114, C₅₅ = 45.3, C₆₆ = 39.7 (atoms relaxed under strains of about 1%, x along a and y in the plane of a and b, averaged over magnetic domains). Hill's mean of those gives a bulk modulus of 123 GPa and a shear modulus of 68.5 GPa. These numbers may be far off, and don't count as results."]}, "run_times": {"this_calculation": ["The learned potential PET-OMat, finite-difference Hessian to precondition DFT's relaxation, 9 runs (12 atoms): 10 to 14 s each on 4 vCPUs (AMD EPYC), summing to 1.8 min.", "VASP, LAK relaxation in a fixed cell for the elastic constants, 5 runs (12 atoms, 135 k-points, spin-polarised): from 4.8 min (3 steps) to 7.8 min (2 steps) on 16 vCPUs, summing to 30 min.", "VASP, LAK relaxation in a fixed cell for the elastic constants, 4 runs (12 atoms, 135 k-points, spin-polarised, 3 steps): 5.7 to 7.2 min each on 32 vCPUs, summing to 25 min.", "Together these used 22 vCPU-hours."]}}